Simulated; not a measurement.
{"formula": "PrTl", "space_group": "Pm-3m", "property": "Bader charges", "method": {"name": "r²SCAN, with Bader's analysis of the density", "program": "our DFT code", "known_error": "In our tests on ten compounds of lanthanides with 4f in the core, our DFT code's charge on the lanthanide was 0.03 to 0.08 e higher than VASP's, and no other element's differed by more."}, "notes": ["A Bader charge is not an oxidation state: in a salt it's usually smaller, and in an alloy it also counts how the atoms share the space.", "Our own script averages the atoms' charges, and gives any maximum of the density on a bond between two like atoms of a non-metal or metalloid to those atoms.", "Electrons between the atoms, as in an electride, count as an atom's unless the density has a maximum there.", "The values leave out spin–orbit coupling.", "The remaining notes are on the crystal's structure and ground state.", "Pr is calculated as trivalent, with its 4f electrons held in the core, so their moment and levels are left out. Its PAW file is pslibrary's, regenerated with an added f projector that was set by agreement with VASP.", "The ground state's values with spin–orbit coupling are our DFT code's without it, plus the changes that VASP finds in r²SCAN, since our DFT code can't add it with our PAW files that hold 4f electrons in the core."], "values": {"mean_charges_e": {"Pr": 1.22, "Tl": -1.22}, "mean_basin_volumes_Å3": {"Pr": 24.8, "Tl": 35.3}}, "structure": {"cell": {"a": 3.917}, "sites": [["Pr", "1a", 0, 0, 0], ["Tl", "1b", 0.5, 0.5, 0.5]], "relaxed_in": "r²SCAN", "starting_structure": "a calculated one from the Materials Project"}, "ground_state": {"method": "r²SCAN", "program": "our DFT code", "energy_above_hull_meV_per_atom": 0, "magnetic_order_without_4f_moments": "none"}, "run_times": {"this_property": ["Our DFT code, r²SCAN single point with Bader charges (2 atoms, 3,456 k-points): 6 s on 4 vCPUs (AMD EPYC)."]}}